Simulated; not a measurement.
{"material": "amorphous SiO₂/largely crystalline HfO₂ with an oxide layer of P, at 3.6×10¹⁴ cations/cm²", "family": "thinner and thicker dipole layers between amorphous silica and largely crystalline hafnia", "design": {"dopant": "P", "codopant": null, "share": 50, "cations": 4}, "added_cations_1e14_per_cm2": {"P": 3.63}, "method": "Learned potentials made this structure. NEP89 quenched the two films, and PET-MAD relaxed them, and then, with every mass set to 25 u, melted the middle of the stack at 5000 K, held it at 3200 K for 4.5 ps, cooled it to 1400 K in 9 ps and then to 100 K, and relaxed it. r²SCAN at 500 eV (PAW, Γ point, dipole correction) then relaxed it for up to 12 steps, towards 0.12 eV/Å. Atoms tagged 0 stayed where the potentials put them, and those tagged 2 moved as one body. The undoped stacks' and crystalline oxides' values were calculated beforehand in the DFT code, with the same PAW files. A threshold shift is the vacuum step of a blank, which is the same stack with a layer of HfO₂, less this stack's. In trials with P alone, at eight cations a cell, no chain of bonds joined the silica to the hafnia in 3 of 16 cells. The shift of such a cell is that of two separate faces with the oxide between them, and not of a bonded gate stack. The blank's layer has as many cations as this one. What HSE06 adds to the blank is taken from a blank with eight. No cell was tested for whether bonds still join the silica to the hafnia.", "check_against_measurements": "At this dose the method failed its check. With La, Al and Y, mean shifts from the blank were 0.165 V off, where predicting no shift gives 0.166, though the three came out in the measured order. From the stack with no layer, which wasn't the check's zero, they were 0.05 V off. The measured values were interpolated or scaled from other doses, and the other elements and quantities are unchecked at this one. No measured shift was compared for P.", "limits": "There is no silicon channel, gate metal or fixed charge, and the layer was put at the interface by hand. The potentials have no explicit long-range electrostatics. PET-MAD's energies favour large dipoles more than r²SCAN's do, so it probably exaggerates differences between layers. The slab's free faces can set its gap. The melt's height is fixed by an assumed volume for each oxide, which the added thickness mostly repeats.", "note": "This is one small glass. Its step scatters from glass to glass by 0.6 to 1.2 V, depending on the layer, so only the mean of many is a prediction. A state's shares are as the DFT code divides it among the atoms, and another division would give other shares.", "zero_of_the_shifts": "The blank only adds HfO₂ to HfO₂, which should shift nothing, yet its vacuum step lies 0.21 ± 0.05 V from that of the stack with no layer, for an unknown cause. So the zero of these shifts is unsure by about that much, and those from the blank were mostly more negative than the measured ones.", "threshold_shift_of_all_cells_V": {"mean": -0.43, "standard_error": 0.091, "cells": 123, "mean_from_the_stack_with_no_layer": -0.207}, "r2SCAN": {"vacuum_step_hafnia_less_silica_eV": -0.186, "slab_gap_eV": 3.971, "highest_filled_state_shares": {"Si": 0.0, "O": 0.96, "Hf": 0.04, "P": 0.0}, "lowest_empty_state_shares": {"Si": 0.0, "O": 0.44, "Hf": 0.55, "P": 0.01}, "threshold_shift_V": -1.254, "largest_force_left_eV_per_angstrom": 0.08, "dopants": {"P": {"effective_coordination_number": 3.87, "oxygen_bond_angstrom": 1.538, "share_of_its_oxygens_on_Si": 0.2, "share_of_its_oxygens_on_Hf": 0.67}}, "Si_O_Si_bridges": 46, "oxygens_on_one_Si": 4, "O_O_bonds": 0}, "structure_from_the_learned_potentials": {"cell_angstrom": [10.5, 10.5, 29.0], "elements": "Si Si Si O O Si O Si O O O O O Si O Si O Si O O O Si O O Si O O O O O Si Si Si O Si Si O Si O O O O Si O Si O O O O O Si Si O O O Si Si O O O Si O O Si O O O O O O O O O O Hf O Hf Hf Hf O O Hf O O O O O O Hf Hf O Hf Hf O O Hf Hf O O Hf Hf Hf O O O Hf O Hf O Hf Hf O O O O O Hf O O Hf O O O O O O O O O O Hf O O O O O Hf O O Hf O O O Hf O P O P P O O O O O P O O O", "tags": "01111111100001010101110111110010001100111110011111000000000100001001011121112222112112211221212212122121211122121112112211112121121122212122222111111111111111", "positions_angstrom": [[6.223, 4.49, 6.803], [6.246, 4.413, 9.866], [8.401, 2.547, 10.654], [4.87, 3.868, 12.855], [8.911, 7.64, 13.371], [1.41, 5.769, 10.977], [1.006, 4.966, 9.625], [9.64, 7.466, 11.927], [0.08, 6.115, 11.892], [4.187, 0.811, 6.153], [7.568, 8.087, 6.255], [6.368, 3.982, 8.331], [7.666, 4.291, 6.056], [5.366, 7.819, 12.582], [9.73, 7.758, 7.736], [5.746, 2.775, 13.634], [4.166, 2.169, 8.347], [7.458, 0.629, 12.396], [9.373, 4.705, 7.99], [8.603, 1.727, 12.037], [3.396, 0.887, 13.187], [3.708, 10.41, 11.896], [4.89, 8.663, 6.608], [2.11, 5.913, 14.999], [7.829, 8.608, 14.158], [7.161, 5.703, 9.992], [8.618, 7.51, 10.676], [7.065, 10.399, 11.01], [3.679, 10.112, 8.446], [10.27, 10.38, 7.463], [7.503, 0.174, 9.473], [9.988, 9.17, 8.477], [6.169, 7.696, 7.064], [6.127, 0.39, 8.628], [7.124, 7.291, 10.063], [4.162, 5.016, 11.946], [9.416, 6.224, 5.706], [9.2, 7.764, 6.201], [9.646, 3.492, 10.362], [2.544, 4.934, 11.81], [4.469, 9.162, 12.553], [0.144, 8.71, 11.634], [1.423, 8.716, 10.627], [8.571, 9.499, 9.154], [10.389, 3.931, 9.002], [6.123, 7.83, 11.181], [8.343, 1.55, 9.382], [6.954, 3.275, 10.784], [2.079, 7.225, 10.621], [7.95, 10.071, 13.468], [9.216, 4.729, 6.36], [3.746, 9.859, 6.826], [6.428, 7.874, 8.687], [5.076, 3.48, 6.198], [2.205, 9.547, 6.286], [0.645, 10.102, 6.13], [0.906, 2.618, 6.461], [0.977, 9.071, 9.097], [0.717, 1.18, 5.658], [4.776, 4.766, 10.452], [3.995, 2.358, 6.727], [5.842, 6.102, 6.765], [2.51, 2.918, 6.335], [4.596, 0.791, 9.109], [4.408, 0.8, 10.72], [0.59, 2.769, 8.081], [10.373, 3.712, 5.784], [2.363, 9.868, 11.222], [10.183, 8.895, 5.435], [6.371, 7.943, 13.845], [6.119, 1.401, 12.886], [4.524, 6.442, 12.636], [9.718, 4.618, 21.743], [2.37, 0.484, 17.702], [9.739, 7.162, 19.346], [6.323, 5.924, 17.913], [0.968, 0.483, 22.036], [6.217, 8.391, 23.133], [2.713, 3.145, 23.135], [6.217, 9.865, 21.744], [4.657, 5.951, 19.867], [9.796, 1.605, 19.486], [6.217, 1.893, 21.55], [0.993, 0.69, 20.03], [9.571, 0.685, 17.603], [4.465, 1.848, 23.508], [0.967, 1.853, 23.508], [0.941, 2.364, 18.381], [5.991, 1.716, 19.405], [9.717, 3.147, 23.135], [2.718, 9.868, 21.749], [8.051, 9.864, 17.477], [6.214, 3.143, 23.135], [3.988, 5.917, 16.794], [0.967, 7.101, 23.509], [9.72, 8.396, 23.137], [4.308, 10.366, 17.595], [2.718, 1.895, 21.55], [7.165, 3.353, 14.169], [4.467, 0.481, 22.035], [4.465, 5.73, 22.028], [0.815, 1.418, 16.583], [6.22, 7.141, 21.546], [5.033, 8.622, 18.362], [7.963, 1.848, 23.506], [0.124, 5.493, 15.599], [0.653, 5.845, 19.857], [0.747, 4.405, 18.391], [7.968, 7.098, 23.502], [0.966, 5.734, 22.032], [6.114, 7.323, 19.325], [0.963, 4.295, 23.562], [7.928, 0.82, 19.834], [9.393, 3.558, 19.08], [8.079, 3.877, 16.352], [4.466, 4.289, 23.556], [4.659, 4.502, 18.549], [0.769, 9.912, 15.914], [9.723, 1.897, 21.551], [2.718, 8.394, 23.135], [8.002, 8.874, 15.745], [0.287, 8.442, 17.95], [6.393, 0.371, 17.672], [4.372, 0.446, 19.832], [7.965, 4.291, 23.557], [8.027, 8.409, 18.844], [9.72, 9.868, 21.748], [2.414, 8.033, 16.434], [0.554, 3.733, 16.392], [6.216, 4.615, 21.743], [2.835, 1.926, 19.352], [4.716, 2.289, 14.822], [4.468, 7.096, 23.502], [2.716, 7.145, 21.548], [9.728, 7.147, 21.549], [4.107, 10.476, 15.495], [7.966, 5.73, 22.03], [6.517, 3.443, 18.586], [2.714, 4.617, 21.746], [7.967, 0.48, 22.035], [4.469, 9.538, 23.56], [7.966, 9.54, 23.561], [0.969, 9.543, 23.565], [7.947, 4.733, 18.154], [4.515, 3.099, 20.023], [2.657, 6.408, 16.356], [2.298, 1.759, 15.192], [3.61, 1.18, 14.713], [0.826, 8.526, 16.507], [4.424, 1.929, 17.862], [0.071, 7.559, 15.607], [9.346, 4.536, 14.353], [1.532, 5.995, 17.314], [9.62, 5.859, 17.588], [8.53, 3.362, 14.984], [9.261, 2.057, 15.061], [2.688, 3.984, 18.656], [8.088, 6.017, 19.847]]}, "structure_after_r2SCAN": {"cell_angstrom": [10.5, 10.5, 29.0], "elements": "Si Si Si O O Si O Si O O O O O Si O Si O Si O O O Si O O Si O O O O O Si Si Si O Si Si O Si O O O O Si O Si O O O O O Si Si O O O Si Si O O O Si O O Si O O O O O O O O O O Hf O Hf Hf Hf O O Hf O O O O O O Hf Hf O Hf Hf O O Hf Hf O O Hf Hf Hf O O O Hf O Hf O Hf Hf O O O O O Hf O O Hf O O O O O O O O O O Hf O O O O O Hf O O Hf O O O Hf O P O P P O O O O O P O O O", "tags": "01111111100001010101110111110010001100111110011111000000000100001001011121112222112112211221212212122121211122121112112211112121121122212122222111111111111111", "positions_angstrom": [[6.223, 4.49, 6.803], [6.261, 4.432, 9.862], [8.385, 2.541, 10.663], [4.71, 3.757, 12.757], [8.836, 7.61, 13.352], [1.367, 5.774, 10.961], [0.981, 4.99, 9.594], [9.599, 7.47, 11.928], [0.034, 6.115, 11.866], [4.187, 0.811, 6.153], [7.568, 8.087, 6.255], [6.368, 3.982, 8.331], [7.666, 4.291, 6.056], [5.295, 7.762, 12.565], [9.73, 7.758, 7.736], [5.584, 2.693, 13.57], [4.166, 2.169, 8.347], [7.401, 0.591, 12.395], [9.373, 4.705, 7.99], [8.538, 1.701, 12.037], [3.29, 0.864, 13.119], [3.68, 10.388, 11.865], [4.89, 8.663, 6.608], [1.862, 5.827, 14.886], [7.745, 8.563, 14.15], [7.221, 5.694, 9.934], [8.576, 7.551, 10.686], [7.049, 10.352, 11.0], [3.679, 10.112, 8.446], [10.27, 10.38, 7.463], [7.497, 0.164, 9.477], [9.988, 9.17, 8.477], [6.169, 7.696, 7.064], [6.127, 0.39, 8.628], [7.104, 7.273, 10.062], [4.102, 4.989, 11.907], [9.416, 6.224, 5.706], [9.2, 7.764, 6.201], [9.65, 3.464, 10.358], [2.492, 4.898, 11.743], [4.437, 9.131, 12.507], [0.118, 8.704, 11.636], [1.395, 8.706, 10.63], [8.571, 9.499, 9.154], [10.389, 3.931, 9.002], [6.047, 7.715, 11.162], [8.32, 1.547, 9.39], [6.948, 3.293, 10.784], [2.051, 7.22, 10.617], [7.879, 10.022, 13.46], [9.216, 4.729, 6.36], [3.746, 9.859, 6.826], [6.428, 7.874, 8.687], [5.076, 3.48, 6.198], [2.205, 9.547, 6.286], [0.645, 10.102, 6.13], [0.906, 2.618, 6.461], [0.977, 9.071, 9.097], [0.717, 1.18, 5.658], [4.798, 4.828, 10.434], [3.995, 2.358, 6.727], [5.842, 6.102, 6.765], [2.51, 2.918, 6.335], [4.596, 0.791, 9.109], [4.396, 0.793, 10.709], [0.59, 2.769, 8.081], [10.373, 3.712, 5.784], [2.344, 9.861, 11.175], [10.183, 8.895, 5.435], [6.299, 7.883, 13.821], [6.024, 1.314, 12.862], [4.439, 6.391, 12.656], [9.451, 4.456, 21.596], [2.12, 0.365, 17.576], [9.49, 7.037, 19.224], [6.08, 5.785, 17.77], [0.702, 0.32, 21.889], [5.951, 8.229, 22.986], [2.447, 2.982, 22.988], [5.951, 9.703, 21.596], [4.407, 5.793, 19.721], [9.545, 1.482, 19.345], [5.95, 1.73, 21.403], [0.721, 0.54, 19.879], [9.33, 0.586, 17.461], [4.199, 1.686, 23.361], [0.7, 1.691, 23.361], [0.692, 2.244, 18.261], [5.734, 1.592, 19.264], [9.45, 2.984, 22.988], [2.452, 9.706, 21.602], [7.794, 9.786, 17.479], [5.947, 2.981, 22.988], [3.751, 5.818, 16.652], [0.701, 6.939, 23.362], [9.454, 8.233, 22.99], [4.06, 10.212, 17.508], [2.451, 1.733, 21.402], [6.978, 3.346, 14.047], [4.2, 0.319, 21.888], [4.198, 5.567, 21.881], [0.6, 1.297, 16.474], [5.954, 6.979, 21.399], [4.805, 8.473, 18.242], [7.696, 1.686, 23.359], [-0.119, 5.392, 15.488], [0.4, 5.713, 19.727], [0.508, 4.288, 18.266], [7.701, 6.936, 23.355], [0.7, 5.572, 21.885], [5.87, 7.158, 19.194], [0.696, 4.133, 23.414], [7.68, 0.634, 19.647], [9.146, 3.431, 18.941], [7.926, 3.833, 16.195], [4.199, 4.127, 23.409], [4.41, 4.351, 18.398], [0.552, 9.807, 15.781], [9.456, 1.735, 21.404], [2.451, 8.231, 22.988], [7.864, 8.806, 15.739], [0.042, 8.353, 17.841], [6.108, 0.25, 17.542], [4.113, 0.3, 19.681], [7.699, 4.128, 23.41], [7.78, 8.276, 18.776], [9.453, 9.705, 21.601], [2.178, 7.936, 16.344], [0.33, 3.631, 16.269], [5.95, 4.453, 21.596], [2.576, 1.799, 19.223], [4.561, 2.227, 14.774], [4.202, 6.934, 23.354], [2.449, 6.982, 21.401], [9.461, 6.985, 21.402], [3.911, 10.398, 15.402], [7.699, 5.568, 21.883], [6.28, 3.286, 18.398], [2.447, 4.455, 21.599], [7.7, 0.317, 21.888], [4.203, 9.376, 23.413], [7.699, 9.377, 23.414], [0.703, 9.381, 23.418], [7.702, 4.603, 18.026], [4.276, 2.968, 19.892], [2.413, 6.309, 16.243], [2.117, 1.698, 15.102], [3.442, 1.13, 14.655], [0.59, 8.431, 16.405], [4.157, 1.804, 17.742], [-0.154, 7.452, 15.518], [9.188, 4.429, 14.164], [1.305, 5.885, 17.207], [9.387, 5.746, 17.469], [8.354, 3.292, 14.832], [9.027, 1.961, 14.903], [2.442, 3.847, 18.53], [7.833, 5.872, 19.704]]}, "run_times": ["melt and quench of 2 cells with the learned potential PET-MAD, 64 runs (158 atoms): 2,179 to 6,415 s each on 4 vCPUs (AMD EPYC, Intel Xeon).", "r²SCAN relaxation, 128 runs (158 atoms): 103 to 735 s each on 16 vCPUs (AMD EPYC, Intel Xeon).", "HSE06 single point, 4 runs (158 atoms): 361 to 470 s each on 16 vCPUs (AMD EPYC)."]}